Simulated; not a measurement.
{"formula": "RbMnThS4", "space_group": "P-1", "property": "magnetic ground state among collinear orders", "method": {"name": "r²SCAN+rVV10", "program": "dft", "known_error": "On insulators without a U in our tests, it told rightly whether a magnet has a net moment or is an antiferromagnet in 124 of 135, missed measured ordered moments by 0.4 μB on average, and gave an order to 9 of 22 that really have none. Its competing phases and elements may have used any of our builds. Put on one zero, their energies agreed within 0.13 meV per atom in nine of ten, but about one magnetic run in fifty ended in another state."}, "notes": ["The moments are spins alone, and a site's is that within a sphere whose radius is about 0.4 of its atom's shortest bond.", "A label such as S3 counts that element's sites, in the structure's order.", "The values with spin–orbit coupling rest on a further run, with no atom moved and the spins started along c. All the others leave it out.", "Without a U, the gap in r²SCAN+rVV10 of a compound with moments on an open d shell can be several times too narrow."], "caution": "Some of these results are doubtful; see the notes after them.", "structure": {"cell": {"a": 6.268, "b": 6.733, "c": 9.082, "alpha": 71.65, "beta": 89.48, "gamma": 85.54}, "sites": [["Rb", "2i", 0.2491, 0.2397, 0.057], ["Mn", "2i", 0.2373, 0.7201, 0.6819], ["Th", "2i", 0.2776, 0.2488, 0.5583], ["S", "2i", 0.0067, 0.5119, 0.2984], ["S", "2i", 0.2445, 0.9292, 0.8329], ["S", "2i", 0.265, 0.9279, 0.4236], ["S", "2i", 0.4905, 0.5232, 0.2867]], "relaxed_in": "r²SCAN+rVV10", "starting_structure": "a calculated one from the Alexandria database"}, "values": {"magnetic_order": "antiferromagnetic", "kind_of_order_is_decided_in_this_method": true, "net_moment_μB_per_formula_unit": 0.0, "site_moments_μB": {"Mn": [3.41, -3.41], "S3": [0.05, -0.05], "S4": [0.05, -0.05]}, "with_spin_orbit": {"sizes_of_spin_moments_μB": {"Mn": 3.41}}, "without_it_on_the_same_k_points": {"sizes_of_spin_moments_μB": {"Mn": 3.41}}, "list_of_orders": [{"order": "the ground state's order (spins opposed in half of the Mn–Mn pairs at 5.23 Å, half at 5.93 Å, half at 6.37 Å and all at 6.70 Å)", "energy_meV_per_magnetic_atom": -15.6}, {"order": "spins opposed in half of the Mn–Mn pairs at 5.23 Å, half at 5.93 Å, half at 6.37 Å and none at 6.70 Å", "energy_meV_per_magnetic_atom": -8.4}, {"order": "spins opposed in all of the Mn–Mn pairs at 5.23 Å, none at 5.93 Å, none at 6.37 Å and all at 6.70 Å", "energy_meV_per_magnetic_atom": -3.4}, {"order": "spins opposed in all of the Mn–Mn pairs at 5.23 Å, none at 5.93 Å, all at 6.37 Å and all at 6.70 Å", "energy_meV_per_magnetic_atom": -3.1}, {"order": "parallel spins", "energy_meV_per_magnetic_atom": 0}]}, "ground_state": {"method": "r²SCAN+rVV10", "program": "dft", "energy_above_hull_meV_per_atom": 90}, "notes_on_the_results": {"notes": ["By their coarse meshes of k-points, the list's energies can be several meV off.", "The crystal's relaxation began in space group P2_1/m with 14 atoms in the primitive cell, and didn't keep that symmetry.", "Spins are parallel out to 4.96 Å, and opposed in all of the Mn–Mn pairs at 5.46 Å and in none at 5.92 Å. The spins form alternating (110) layers, 4.6 Å apart.", "This is the lowest state found from ten collinear starts. The list's distances and energies, per Mn, are from rougher runs with fewer k-points, on the structure to which parallel spins first relaxed. With the two compared states relaxed and with the full k-points, this state lies 8.3 meV per Mn below parallel spins. The list leaves out further states, from −1.1 up. In the list, the states at −3.4, −3.1 and 0 are metals.", "Parallel spins gain 19.1 meV per Mn by a distortion that changes the crystal's symmetry, to which an opposed order led, and the comparison allows for that."]}}